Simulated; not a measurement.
{"formula": "AcPtP", "space_group": "P6_3/mmc", "property": "relaxed structure and formation energy", "method": {"name": "r²SCAN", "program": "our DFT code", "known_error": "On compounds other than oxides and halides in our tests, it missed measured formation enthalpies by 0.06 eV per atom and volumes by 1.6% on average."}, "notes": ["A learned potential took the relaxation's first steps, and DFT finished it. No distortion of lower symmetry was looked for, except any that an order of spins or orbitals brings, so the crystal may be unstable against one.", "The values with spin–orbit coupling rest on a further run, with no atom moved. All the others leave it out. In our tests on six compounds, our DFT code and VASP differed by 0.01 eV per atom on average in the coupling's effect on the formation energy.", "The hull is built from a list of measured and predicted phases of these elements, in the same method. Most of those were relaxed by a learned potential and then loosely by DFT, which in a few left the potential's cell as it was.", "In our tests the cohesive energies of 22 transition metals missed by 0.4 eV per atom on average, and a compound carries its elements' errors in proportion.", "The states at the Fermi level are averaged over about 0.1 eV.", "The formation energy is relative to fcc Ac, fcc Pt and black P (measured enthalpies usually start from red P or else from white P, which lies higher).", "Actinium has no stable isotope, so this crystal is radioactive."], "structure": {"cell": {"a": 4.301, "c": 8.545}, "sites": [["Ac", "2a", 0, 0, 0], ["Pt", "2c", "1/3", "2/3", 0.25], ["P", "2d", "1/3", "2/3", 0.75]], "relaxed_in": "r²SCAN", "before_relaxation": {"source": "a calculated one from the Alexandria database", "space_group": "P6_3/mmc", "cell": {"a": 4.302, "c": 8.58}, "sites": [["Ac", "2a", 0, 0, 0], ["Pt", "2c", "1/3", "2/3", 0.25], ["P", "2d", "1/3", "2/3", 0.75]]}}, "values": {"formation_energy_eV_per_atom": -1.487, "energy_above_hull_meV_per_atom": 0, "cohesive_energy_eV_per_atom": 5.68, "band_gap_eV": 0.0, "states_at_fermi_level_per_eV_per_atom": 0.22, "unenhanced_sommerfeld_coefficient_mJ_per_K2_per_mol_of_atoms": 0.51, "density_g_per_cm3": 10.99, "volume_Å3_per_atom": 22.81, "magnetic_order": "none", "formation_energy_with_spin_orbit_eV_per_atom": -1.466, "band_gap_with_spin_orbit_eV": 0.0, "states_at_fermi_level_with_spin_orbit_per_eV_per_atom": 0.23, "dimensions_of_bonding": 3, "is_polar": false, "nearest_neighbours_Å": {"Pt–P": 2.48, "Ac–Pt": 3.28}, "neighbours": {"Ac": "6 Pt at 3.28 Å and 6 P at 3.28 Å [AcP₆ octahedron, angles 82 to 98°]", "Pt": "3 P at 2.48 Å and 6 Ac at 3.28 Å [PtP₃ trigonal plane]", "P": "3 Pt at 2.48 Å and 6 Ac at 3.28 Å"}, "lowest_mixture_of_other_formulas": [{"formula": "Ac3Pt4P2", "space_group": "C2/m", "share_of_atoms": 0.375, "formation_energy_eV_per_atom": -1.376, "structure_is_from": "Alexandria"}, {"formula": "Ac2Pt4P3", "space_group": "I-4m2", "share_of_atoms": 0.375, "formation_energy_eV_per_atom": -1.208, "structure_is_by_analogy": true}, {"formula": "AcP", "space_group": "Fm-3m", "share_of_atoms": 0.25, "formation_energy_eV_per_atom": -1.75, "structure_is_by_analogy": true}], "energy_above_that_mixture_meV_per_atom": -80}, "notes_on_the_results": {"notes": ["Through its 6 P, Ac shares faces with 2 Ac, edges with 6 Ac and 6 Pt, and corners with 12 Ac (Ac–P–Ac 135°) and 6 Pt. Through its 3 P, Pt shares edges with 6 Ac, and corners with 6 Ac and 6 Pt (Pt–P–Pt 120°).", "An estimate puts this formula's other structure higher. It rests on a stored DFT result in VASP's r²SCAN, shifted by a fit to the scale of our DFT code's r²SCAN. Only the shift depends on a structure that a learned potential relaxed. The nearest is in space group P-6m2, and is estimated to lie about 5 meV per atom higher.", "The relaxed crystal is itself among the listed phases, one built by analogy with a form of LaPtP.", "No lower state came from starting with parallel spins.", "Its electrons could fill whole bands, but these overlap the next by at least 1.26 eV."]}, "run_times": {"relaxation_and_ground_state": ["The learned potential PET-MAD, first guess at the structure, which DFT may not use (6 atoms): 10 s on 4 vCPUs (AMD EPYC).", "Our DFT code, r²SCAN single point, 5 runs (6 atoms): from 8 s (256 k-points, light settings) to 26 s (256 k-points, spin-polarised, light settings) on 4 vCPUs (Intel Xeon), summing to 84 s.", "Our DFT code, r²SCAN relaxation (6 atoms, 405 k-points, 4 steps): 32 s on 4 vCPUs (Intel Xeon).", "Our DFT code, r²SCAN single point with band energies (6 atoms, 405 k-points, bands at 147 k-points): 25 s on 4 vCPUs (Intel Xeon).", "Our DFT code, r²SCAN single point with density of states (6 atoms, 196 k-points, 1,568-point k-mesh for the density of states): 18 s on 4 vCPUs (Intel Xeon).", "Our DFT code, r²SCAN+SOC single point with density of states (6 atoms, 196 k-points, 1,568-point k-mesh for the density of states): 67 s on 16 vCPUs (Intel Xeon).", "Together these used 29 vCPU-minutes."]}}